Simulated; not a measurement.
{"material": "Cr(110) on YSi(111) (CrB structure)", "family": "metal films on silicides and a germanide", "design": {"metal": "Cr(110)", "substrate": "YSi(111)"}, "interface": "Cr(110) on YSi(111) (CrB structure)", "metal_structure": "bcc", "model": "A clean film on a clean face, at 0 K. It is strained to a common cell with at least six of its atoms to a layer, and never to a smaller one or a multiple of that, even where the two lattices match, so it usually meets the face at many different sites. The work of adhesion is the work to part them, or twice the metal's surface energy if that is less. The contact angle follows from it by the Young–Dupré equation.", "method": "r²SCAN+rVV10 with PAW at 450 eV, in our DFT code. The learned potential PET-MAD searched for the face's reconstruction and the film's placing, and DFT relaxed the lowest that it found, with the ceramic's lower half held and the film's outer layers rigid. There is no dipole correction. Each material's crystal and surface energy, and an insulator's band edges, were calculated once beforehand, and aren't among this design's timed runs.", "check_against_measurements": {"summary": "No measurement of wetting was found for these crystals, so the values are unchecked. On insulating oxides and halides, the same method's changes were 0.73 J/m² off, against 0.84 for predicting none.", "properties": {}}, "warnings": ["This method makes chromium far too magnetic, with 2.4 to 2.8 μB inside test films and a lattice constant of 2.945 Å in our DFT code, and 2.7 μB and 2.950 Å for the crystal in VASP, against a measured 0.62 μB and 2.884 Å (as quoted by Harris-Lee et al. 2021, arXiv:2103.02532). Held nonmagnetic, in cells of other strains, its surface energy was a quarter higher, and its work to part about 0.1 J/m² higher on three oxides and 1.0 higher on one nitride. So its values needn't be real chromium's.", "The pair was screened for reactions by a potential with no spin, which can miss this metal's."], "work_of_adhesion_J_per_m2": 3.12, "work_to_part_J_per_m2": 3.12, "work_to_part_before_sides_relax_J_per_m2": 3.47, "work_to_part_by_PET_MAD_J_per_m2": 3.33, "given_back_as_sides_relax_J_per_m2": {"film": 0.05, "ceramic": 0.3}, "contact_angle_degrees": 90, "metal_surface_energy_J_per_m2": 3.13, "ceramic_surface_energy_mean_of_both_faces_J_per_m2": 1.32, "first_layer_above_highest_ceramic_atom_angstrom": 2.05, "first_layer_to_nearest_ceramic_atom": {"Cr–Si": {"least_angstrom": 2.45, "mean_angstrom": 2.65, "film_atoms": 16, "film_atoms_near_the_least": 13, "near_means_within_angstrom": 0.35}, "Cr–Y": {"least_angstrom": 2.73, "mean_angstrom": 3.07, "film_atoms": 16, "film_atoms_near_the_least": 8, "near_means_within_angstrom": 0.35}}, "in_the_top_angstrom_of_a_cell_of_the_bare_face": "2 Si and 2 Y", "area_angstrom2": 94.0, "film_principal_strains": [0.0085, -0.0501], "angle_as_laid_between_film_shortest_in_plane_bond_and_face_shortest_repeat_degrees": 16.2, "k_mesh": [5, 2, 1], "crystals": ["YSi is indexed in Cmcm, with a = 4.275 Å, b = 10.536 Å, c = 3.833 Å, as DFT relaxed it. It started from the Materials Project's entry mp-9972, which PET-MAD relaxed first."], "structure_relaxed_by_PET_MAD": {"cell_angstrom": [[5.685, 0.0, 0.0], [-0.863, 16.537, 0.0], [0.0, 0.0, 25.613]], "elements": ["Si", "Si", "Si", "Y", "Y", "Y", "Y", "Y", "Y", "Si", "Si", "Si", "Si", "Si", "Si", "Y", "Y", "Y", "Y", "Y", "Y", "Si", "Si", "Si", "Si", "Si", "Si", "Y", "Y", "Y", "Y", "Y", "Y", "Si", "Si", "Si", "Cr", "Cr", "Cr", "Cr", "Cr", "Cr", "Cr", "Cr", "Cr", "Cr", "Cr", "Cr", "Cr", "Cr", "Cr", "Cr", "Cr", "Cr", "Cr", "Cr", "Cr", "Cr", "Cr", "Cr", "Cr", "Cr", "Cr", "Cr", "Cr", "Cr", "Cr", "Cr", "Cr", "Cr", "Cr", "Cr", "Cr", "Cr", "Cr", "Cr", "Cr", "Cr", "Cr", "Cr", "Cr", "Cr", "Cr", "Cr", "Cr", "Cr", "Cr", "Cr", "Cr", "Cr", "Cr", "Cr", "Cr", "Cr", "Cr", "Cr", "Cr", "Cr", "Cr", "Cr"], "positions_angstrom": [[1.782, 5.242, 5.5], [3.389, 10.754, 5.5], [-0.688, 16.267, 5.5], [0.31, 2.652, 5.73], [1.918, 8.164, 5.73], [3.525, 13.676, 5.73], [3.026, 0.447, 6.313], [4.634, 5.959, 6.313], [0.556, 11.472, 6.313], [3.114, 3.41, 6.362], [4.721, 8.922, 6.362], [0.644, 14.434, 6.362], [1.672, 2.487, 8.264], [3.279, 7.999, 8.264], [4.886, 13.511, 8.264], [1.842, 5.427, 8.443], [3.45, 10.94, 8.443], [-0.628, 16.452, 8.443], [4.566, 3.274, 9.118], [0.479, 8.768, 9.104], [2.055, 14.267, 9.082], [3.112, 0.703, 9.076], [4.736, 6.227, 9.148], [0.616, 11.741, 9.126], [3.217, 4.773, 12.091], [4.602, 10.463, 12.168], [0.291, 16.09, 12.094], [1.788, 2.352, 11.268], [3.292, 7.904, 11.299], [-0.906, 13.468, 11.294], [4.14, 0.177, 11.634], [0.376, 5.71, 11.716], [1.868, 11.211, 11.641], [4.786, 2.938, 12.051], [0.521, 8.628, 12.127], [1.86, 14.168, 12.168], [3.963, 20.821, 14.108], [4.43, 16.468, 14.168], [4.479, 12.347, 14.063], [3.818, 24.831, 14.029], [6.779, 20.709, 14.117], [7.248, 16.618, 14.051], [7.3, 12.512, 14.164], [6.693, 24.815, 14.11], [5.356, 22.815, 14.328], [5.448, 18.663, 14.024], [5.874, 14.445, 14.062], [6.078, 10.397, 14.105], [2.515, 22.833, 14.009], [2.636, 18.658, 14.037], [3.114, 14.488, 14.156], [3.21, 10.332, 14.174], [3.944, 22.8, 16.089], [4.18, 18.651, 16.019], [4.428, 14.461, 16.073], [4.61, 10.355, 16.053], [6.78, 22.776, 16.094], [7.01, 18.636, 16.056], [7.265, 14.522, 16.07], [7.455, 10.375, 16.067], [5.458, 20.68, 16.074], [5.73, 16.565, 16.018], [5.949, 12.439, 16.07], [5.271, 24.88, 16.088], [2.615, 20.723, 16.038], [2.89, 16.585, 16.047], [3.102, 12.431, 16.081], [2.422, 24.817, 16.074], [4.072, 20.707, 18.031], [4.288, 16.573, 18.031], [4.503, 12.439, 18.031], [3.856, 24.841, 18.031], [6.914, 20.707, 18.031], [7.13, 16.573, 18.031], [7.346, 12.439, 18.031], [6.699, 24.841, 18.031], [5.385, 22.774, 18.031], [5.601, 18.64, 18.031], [5.817, 14.506, 18.031], [6.033, 10.372, 18.031], [2.543, 22.774, 18.031], [2.758, 18.64, 18.031], [2.974, 14.506, 18.031], [3.19, 10.372, 18.031], [3.964, 22.774, 20.113], [4.18, 18.64, 20.113], [4.396, 14.506, 20.113], [4.611, 10.372, 20.113], [6.806, 22.774, 20.113], [7.022, 18.64, 20.113], [7.238, 14.506, 20.113], [7.454, 10.372, 20.113], [5.493, 20.707, 20.113], [5.709, 16.573, 20.113], [5.925, 12.439, 20.113], [5.277, 24.841, 20.113], [2.651, 20.707, 20.113], [2.866, 16.573, 20.113], [3.082, 12.439, 20.113], [2.435, 24.841, 20.113]]}, "structure_relaxed_by_DFT": {"cell_angstrom": [[5.685, 0.0, 0.0], [-0.863, 16.537, 0.0], [0.0, 0.0, 25.613]], "elements": ["Si", "Si", "Si", "Y", "Y", "Y", "Y", "Y", "Y", "Si", "Si", "Si", "Si", "Si", "Si", "Y", "Y", "Y", "Y", "Y", "Y", "Si", "Si", "Si", "Si", "Si", "Si", "Y", "Y", "Y", "Y", "Y", "Y", "Si", "Si", "Si", "Cr", "Cr", "Cr", "Cr", "Cr", "Cr", "Cr", "Cr", "Cr", "Cr", "Cr", "Cr", "Cr", "Cr", "Cr", "Cr", "Cr", "Cr", "Cr", "Cr", "Cr", "Cr", "Cr", "Cr", "Cr", "Cr", "Cr", "Cr", "Cr", "Cr", "Cr", "Cr", "Cr", "Cr", "Cr", "Cr", "Cr", "Cr", "Cr", "Cr", "Cr", "Cr", "Cr", "Cr", "Cr", "Cr", "Cr", "Cr", "Cr", "Cr", "Cr", "Cr", "Cr", "Cr", "Cr", "Cr", "Cr", "Cr", "Cr", "Cr", "Cr", "Cr", "Cr", "Cr"], "positions_angstrom": [[1.782, 5.242, 5.5], [3.389, 10.754, 5.5], [-0.688, 16.267, 5.5], [0.31, 2.652, 5.73], [1.918, 8.164, 5.73], [3.525, 13.676, 5.73], [3.026, 0.447, 6.313], [4.634, 5.959, 6.313], [0.556, 11.472, 6.313], [3.114, 3.41, 6.362], [4.721, 8.922, 6.362], [0.644, 14.434, 6.362], [1.672, 2.487, 8.264], [3.279, 7.999, 8.264], [4.886, 13.511, 8.264], [1.842, 5.427, 8.443], [3.45, 10.94, 8.443], [-0.628, 16.452, 8.443], [4.563, 3.261, 9.061], [0.478, 8.754, 9.071], [2.057, 14.249, 9.055], [3.11, 0.685, 9.062], [4.745, 6.207, 9.116], [0.615, 11.71, 9.097], [3.184, 4.924, 11.841], [4.598, 10.496, 12.034], [0.343, 16.076, 11.859], [1.771, 2.387, 11.239], [3.296, 7.923, 11.297], [-0.916, 13.471, 11.279], [4.178, 0.219, 11.595], [0.348, 5.71, 11.637], [1.837, 11.236, 11.592], [4.717, 3.028, 11.961], [0.51, 8.641, 12.061], [1.876, 14.181, 12.044], [4.016, 20.827, 14.13], [4.404, 16.576, 14.164], [4.543, 12.422, 14.085], [3.853, 24.894, 14.093], [6.863, 20.774, 14.068], [7.21, 16.609, 14.031], [7.386, 12.517, 14.146], [6.704, 24.908, 14.124], [5.377, 22.883, 14.28], [5.514, 18.711, 14.038], [5.89, 14.532, 14.08], [6.07, 10.412, 14.126], [2.53, 22.846, 14.025], [2.729, 18.676, 14.06], [3.084, 14.552, 14.147], [3.211, 10.384, 14.154], [3.95, 22.837, 16.228], [4.173, 18.691, 16.202], [4.445, 14.535, 16.219], [4.63, 10.409, 16.227], [6.815, 22.828, 16.226], [7.018, 18.685, 16.177], [7.279, 14.565, 16.215], [7.472, 10.423, 16.226], [5.482, 20.751, 16.214], [5.745, 16.619, 16.205], [5.952, 12.483, 16.206], [5.283, 24.917, 16.243], [2.633, 20.76, 16.201], [2.894, 16.623, 16.206], [3.113, 12.478, 16.217], [2.442, 24.883, 16.215], [4.085, 20.753, 18.319], [4.301, 16.619, 18.319], [4.516, 12.484, 18.319], [3.869, 24.887, 18.319], [6.928, 20.753, 18.319], [7.143, 16.619, 18.319], [7.359, 12.484, 18.319], [6.712, 24.887, 18.319], [5.398, 22.82, 18.319], [5.614, 18.686, 18.319], [5.83, 14.552, 18.319], [6.046, 10.417, 18.319], [2.556, 22.82, 18.319], [2.772, 18.686, 18.319], [2.987, 14.552, 18.319], [3.203, 10.417, 18.319], [3.977, 22.82, 20.401], [4.193, 18.686, 20.401], [4.409, 14.552, 20.401], [4.624, 10.417, 20.401], [6.82, 22.82, 20.401], [7.035, 18.686, 20.401], [7.251, 14.552, 20.401], [7.467, 10.417, 20.401], [5.506, 20.753, 20.402], [5.722, 16.619, 20.402], [5.938, 12.484, 20.402], [5.29, 24.887, 20.402], [2.664, 20.753, 20.402], [2.879, 16.619, 20.402], [3.095, 12.484, 20.402], [2.448, 24.887, 20.402]]}, "notes_on_the_results": {"warnings": ["The ceramic itself would cleave for less than the work of adhesion, at 2.64 J/m²."]}, "run_times": ["search of a film's placings with PET-MAD (100 atoms): 73 s on 16 vCPUs (AMD EPYC).", "r²SCAN+rVV10 relaxation of a slab in our DFT code, 6 runs (36 to 100 atoms): 28 to 1,925 s each on 16 vCPUs (AMD EPYC, Intel Xeon)."]}